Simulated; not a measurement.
{"fragment": "cyclo[C(CHCH3)CHCH(O)CHCHCH]", "formula": "C8H9O", "face": "Mo(111)", "about": "Part of a network of reactions for the thermal atomic layer deposition of Mo on itself. The slab was cut from the crystal at rev-vdW-DF2's lattice (a = 3.149 Å), and is 9.7 Å thick, with its lowest 50% of atoms held. In rev-vdW-DF2 its surface energy is 8% above that of the lowest face that was tried, (110). In rev-vdW-DF2's tests of this slab with Cl, CO and an adatom, a finer k-mesh than the energies' moved an energy of adsorption by up to 0.03 eV (1.5%), a wider cell (where the site was the same) by 0.010 eV (0.6%), and more held layers by 0.06 eV (3.7%), where the percentages are of those energies' mean size.", "method": "Plane-wave PAW DFT. rev-vdW-DF2 made the structures and vibrations, from starts that learned potentials proposed, and r²SCAN+rVV10, optB88-vdW and RPBE are single points on those structures. optB88-vdW is close kin to rev-vdW-DF2, so their agreement shows little, and RPBE has no dispersion, so it binds large fragments too weakly. A star marks what is adsorbed. Each fragment is alone in its cell on a clean face, where a film that grows is crowded and rough. Energies are electronic, with no zero-point energy unless they say so. The slab is Mo84, with its lowest 42 atoms held, in a cell of 1.20 nm² by 27.5 Å, with a dipole correction. Its k-mesh is 2×2 shifted for structures and 3×3 shifted for energies, which are extrapolated from a Gaussian smearing of 0.2 eV. Each energy had a search for lower electronic states. rev-vdW-DF2's also tested for a magnet, and the other methods have spin only where it found one. Free molecules and solids were relaxed in rev-vdW-DF2 too, in cells and meshes of their own, and each method has one cutoff for them and the slab. Atoms count as bonded within 1.22 times the sum of their covalent radii plus 0.1 Å, and hollows of different stacking aren't told apart. Wavenumbers are with the slab held still, so by the reduced mass the stretch of a bond to one of its atoms is too low, by up to about half where that atom is much the lighter.", "search": "The learned potential PET-MAD relaxed 112 starts, which were made by docking it at random sites. It then tried 96 changes to the lowest. Another learned potential relaxed 144 more starts. DFT relaxed 5 of the proposed structures.", "known_errors": ["Against 9 binding energies of H, O and small molecules on Ru, Rh and Ir, derived from measurements, the mean absolute error was 0.33 eV (29% of the mean size) in rev-vdW-DF2, 0.49 (43%) in r²SCAN+rVV10, 0.33 (29%) in optB88-vdW and 0.29 (25%) in RPBE. In rev-vdW-DF2, all of them were too strong. RPBE's error is mostly that of NH₃ and two alkanes, which it binds too weakly or not at all. In rev-vdW-DF2, 7 differences between them of over 0.2 eV (0.61 on average) were 25% off, and 100% had the right sign. So rev-vdW-DF2 missed our pass mark (0.2 eV and 25%, with differences under 50% off and 85% right in sign). Trends between faces are barely tested. No measured case had a halogen, a precursor or a large ligand, or was on Mo or a compound.", "A random 75 early fragments were searched again, about three times as hard and from another seed. In rev-vdW-DF2 that found a state over 0.1 eV lower (3% of a mean formation energy) in 6 of them, by at most 0.8 eV. The larger ones among them had had about 50 to 65 starts on PET-MAD, where later ones have 112."], "first_starts_that_became_something_else_on_PET-MAD": {"cyclo[C(CHCH3)CHC(O)CHCHCH]* + H*": 19, "[CH3][CH][C]1[CH][CH][CH][CH]2[O][CH]12*": 5, "cyclo[C(CHCH3)CCHCHCH(O)CH]* + H*": 3, "[CH3][CH]1[O][CH]2[CH][CH][CH][C]1[CH]2*": 2, "others": 14}, "formation_energy_eV": {"reaction": "8 CH4(g) + H2O(g) → cyclo[C(CHCH3)CHCH(O)CHCHCH]* + 12.5 H2(g)", "rev-vdW-DF2": 5.38, "r²SCAN+rVV10": 6.15, "optB88-vdW": 5.35, "RPBE": 8.73, "range": "3.38 eV, 53% of their mean size (0.80 eV without RPBE)", "signs": "agree"}, "in_rev-vdW-DF2": {"bonded": "C to 1 Mo (×6); C to 2 Mo; O to 2 Mo", "bonds_to_the_slab_Å": {"C1–Mo(s)": [2.68], "C5–Mo(s)": [2.3, 2.66], "C7–Mo(s)": [2.37], "C8–Mo(s)": [2.34], "C10–Mo(s)": [2.36], "C12–Mo(s)": [2.42], "O16–Mo(s)": [2.12, 2.16], "C17–Mo(s)": [2.4]}, "own_bonds_Å": {"C1–C5": 1.52, "C5–C7": 1.49, "C7–C8": 1.43, "C8–C10": 1.42, "C10–C12": 1.41, "C12–C14": 1.5, "C14–O16": 1.47, "C7–C17": 1.41, "C14–C17": 1.49}, "bader_charge_e": -1.62, "bader_charges_e": {"C1": -0.04, "C5": -0.27, "C7": -0.1, "C8": -0.14, "C10": -0.11, "C12": -0.16, "C14": 0.47, "O16": -1.08, "C17": -0.19}, "work_function_eV": {"clean": 4.27, "with_it": 3.83}, "d_band_centre_of_the_bonded_atoms_when_clean_eV": -0.13, "largest_move_of_a_slab_atom_Å": 0.22, "wavenumbers_cm-1": "106 114 139 178 216 229 250 284 323 363 371 379 450 471 499 540 610 613 702 757 798 809 826 879 915 927 959 962 994 1046 1069 1115 1136 1149 1241 1252 1271 1291 1316 1365 1415 1428 1444 1456 1474 2599 2764 2816 2835 2912 2930 3010 3076 3113", "poses_and_their_eV_above_it_on_the_structures_mesh": [["C to 1 Mo (×6); C to 2 Mo; O to 2 Mo", 0.0], ["C to 2 Mo (×4); C to 1 Mo (×2); O to 2 Mo", 0.11], ["C to 1 Mo (×3); H to 1 Mo; C to 2 Mo (×4); O to 2 Mo", 0.12], ["C to 2 Mo (×4); C to 1 Mo (×2); O to 2 Mo", 0.14], ["C to 1 Mo (×4); C to 2 Mo (×3); O to 2 Mo", 0.23]], "structure_Å": "C1 0.00 0.00 2.26; H2 -0.12 0.08 3.36; H3 1.09 -0.20 2.13; H4 -0.25 1.00 1.86; C5 -0.85 -1.09 1.62; H6 -1.91 -0.92 1.98; C7 -0.48 -2.48 1.98; C8 0.86 -2.90 2.30; H9 1.66 -2.18 2.46; C10 1.13 -4.29 2.38; H11 2.16 -4.62 2.55; C12 0.13 -5.25 2.12; H13 0.42 -6.31 2.16; C14 -1.32 -4.92 2.24; H15 -1.78 -5.13 3.23; O16 -2.09 -5.76 1.30; C17 -1.43 -3.50 1.77; H18 -2.44 -3.18 1.49; Mo(s) 1.33 0.70 0.04; Mo(s) -0.44 -1.29 -0.63; Mo(s) -2.98 -0.79 0.05; Mo(s) 0.36 -3.80 0.20; Mo(s) -1.27 -5.73 -0.66; Mo(s) -3.79 -5.26 0.07"}, "run_times": ["a search for a fragment's poses with the learned potential PET-MAD (102 atoms): 2,287 s on 16 vCPUs (Intel Xeon).", "relaxations with a learned potential, and not DFT (102 atoms): 28 s on one shared H100.", "rev-vdW-DF2 relaxation of a slab, 6 runs (84 to 102 atoms): 71 to 325 s each on 16 vCPUs (AMD EPYC, Intel Xeon).", "rev-vdW-DF2 single point on a slab, with a search for lower electronic states, 3 runs (84 to 102 atoms): 73 to 822 s each on 16 vCPUs (AMD EPYC, Intel Xeon).", "r²SCAN+rVV10 single point on a slab, with a search for lower electronic states, 2 runs (84 to 102 atoms): 220 to 247 s each on 16 vCPUs (AMD EPYC).", "optB88-vdW single point on a slab, with a search for lower electronic states, 2 runs (84 to 102 atoms): 70 to 96 s each on 16 vCPUs (AMD EPYC).", "RPBE single point on a slab, with a search for lower electronic states, 2 runs (84 to 102 atoms): 70 to 80 s each on 16 vCPUs (AMD EPYC).", "rev-vdW-DF2 force constants of an adsorbate by finite differences in the DFT code, 3 runs (102 atoms): 1,290 to 1,923 s each on 16 vCPUs (AMD EPYC, Intel Xeon)."]}